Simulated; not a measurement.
{"series": "Loss of a proton from Zr(IV) with 1 × acetate, at a net charge of q", "what_changes": "the net charge q, by protons", "about": "These values are gathered from the members' own records, and the series may have further members that aren't given here. A pair of members is compared in the methods that have both. The methods disagree on it if two put it in opposite orders, each by more than any stated margin, and it's otherwise too close to tell if one is within that margin. Signs are counted likewise. A percentage is null where the mean size is within the margin. Agreement between methods doesn't show that they're right.", "quantities": [{"quantity": "pKa, with 12 outer waters", "methods_and_checks": ["Single points in def2-TZVPD and SMD water, with any CCSD(T) in a local approximation (DLPNO) and near its basis limit, on B3LYP-D4's structures and vibrations of the lowest forms that a learned potential proposed, at 25 °C. Any CCSD(T) has ωB97M-V's outer waters. All methods share their arrangements, which scatter by about 6 kJ/mol a solute, so small differences between members may be chance. Against 183 pKa values of complexes and oxoacids that were measured, or follow from measured constants, ωB97M-V's values with 12 outer waters were 1.6 powers of ten off on average (26% of their mean size), with a mean error of −0.3. The other methods' average misses were: PBE0-D3(BJ) 2.2, r²SCAN-D4 2.6, CCSD(T) 2.1 (on 81). Between like-charged cases that differ only in the ion or the ligand, the 1548 changes were off by 55% of their measured mean size, and 90% of the 1221 of a power of ten or more had the right sign. Within one oxidation state, the 563 changes were off by 80% of their measured mean size, and 85% of the 362 of a power of ten or more had the right sign. The check of ωB97M-V, whose marks were 2 powers of ten, 50% and 85%, was missed. "], "members": [{"member": "q = +2", "note": "[Zr(C₂H₃O₂)(OH)(H₂O)₅]²⁺ + H₂O ⇌ [Zr(C₂H₃O₂)(OH)₂(H₂O)₅]⁺ + H⁺.", "ωB97M-V": 3.8, "PBE0-D3(BJ)": 3.5, "r²SCAN-D4": 1.9, "CCSD(T)": 4.4}, {"member": "q = 0", "note": "[Zr(C₂H₃O₂)(OH)₃(H₂O)₂] ⇌ [Zr(C₂H₃O₂)(OH)₄(H₂O)]⁻ + H⁺.", "ωB97M-V": 7.2, "PBE0-D3(BJ)": 7.0, "r²SCAN-D4": 5.9, "CCSD(T)": 7.6}], "agreement": {"margin": 0.5, "all methods": {"on_each_member's_sign": {"agree": 2, "disagree": 0}, "on_each_pair's_order": {"agree": 1, "disagree": 0}}, "PBE0-D3(BJ) against ωB97M-V": {"on_each_member's_sign": {"agree": 2, "disagree": 0}, "on_each_pair's_order": {"agree": 1, "disagree": 0}, "mean_difference": -0.25, "mean_absolute_difference_as_percent_of_the_mean_size": 4.5, "mean_absolute_difference_in_changes_between_members_as_percent_of_their_mean_size": 2.9}, "r²SCAN-D4 against ωB97M-V": {"on_each_member's_sign": {"agree": 2, "disagree": 0}, "on_each_pair's_order": {"agree": 1, "disagree": 0}, "mean_difference": -1.6, "mean_absolute_difference_as_percent_of_the_mean_size": 29.1, "mean_absolute_difference_in_changes_between_members_as_percent_of_their_mean_size": 17.6}, "CCSD(T) against ωB97M-V": {"on_each_member's_sign": {"agree": 2, "disagree": 0}, "on_each_pair's_order": {"agree": 1, "disagree": 0}, "mean_difference": 0.5, "mean_absolute_difference_as_percent_of_the_mean_size": 9.1, "mean_absolute_difference_in_changes_between_members_as_percent_of_their_mean_size": 5.9}}}, {"quantity": "pKa, with no outer waters", "methods_and_checks": ["Single points in def2-TZVPD and SMD water, with any CCSD(T) in a local approximation (DLPNO) and near its basis limit, on B3LYP-D4's structures and vibrations of the lowest forms that a learned potential proposed, at 25 °C. Each species' form was chosen by ωB97M-V, allowing for outer waters, and so needn't be its lowest without them, or in another method. Against 184 pKa values of complexes and oxoacids that were measured, or follow from measured constants, ωB97M-V's values with no outer waters were 3.7 powers of ten off on average (61% of their mean size), with a mean error of −1.6. The other methods' average misses were: PBE0-D3(BJ) 3.7, r²SCAN-D4 3.6, LC-ωPBE-D3(BJ) 3.8, CCSD(T) 4.3 (on 98). Between like-charged cases that differ only in the ion or the ligand, the 1583 changes were off by 91% of their measured mean size, and 87% of the 1256 of a power of ten or more had the right sign. Within one oxidation state, the 564 changes were off by 118% of their measured mean size, and 85% of the 363 of a power of ten or more had the right sign. The check of ωB97M-V, whose marks were 2 powers of ten, 50% and 85%, was missed. "], "members": [{"member": "q = +2", "note": "[Zr(C₂H₃O₂)(OH)(H₂O)₅]²⁺ + H₂O ⇌ [Zr(C₂H₃O₂)(OH)₂(H₂O)₅]⁺ + H⁺.", "ωB97M-V": 2.3, "PBE0-D3(BJ)": 4.1, "r²SCAN-D4": 2.6, "LC-ωPBE-D3(BJ)": 5.4, "CCSD(T)": 4.5}, {"member": "q = 0", "note": "[Zr(C₂H₃O₂)(OH)₃(H₂O)₂] ⇌ [Zr(C₂H₃O₂)(OH)₄(H₂O)]⁻ + H⁺.", "ωB97M-V": 6.3, "PBE0-D3(BJ)": 9.1, "r²SCAN-D4": 7.7, "LC-ωPBE-D3(BJ)": 9.1, "CCSD(T)": 8.4}], "agreement": {"margin": 0.5, "all methods": {"on_each_member's_sign": {"agree": 2, "disagree": 0}, "on_each_pair's_order": {"agree": 1, "disagree": 0}}, "PBE0-D3(BJ) against ωB97M-V": {"on_each_member's_sign": {"agree": 2, "disagree": 0}, "on_each_pair's_order": {"agree": 1, "disagree": 0}, "mean_difference": 2.3, "mean_absolute_difference_as_percent_of_the_mean_size": 53.5, "mean_absolute_difference_in_changes_between_members_as_percent_of_their_mean_size": 25.0}, "r²SCAN-D4 against ωB97M-V": {"on_each_member's_sign": {"agree": 2, "disagree": 0}, "on_each_pair's_order": {"agree": 1, "disagree": 0}, "mean_difference": 0.85, "mean_absolute_difference_as_percent_of_the_mean_size": 19.8, "mean_absolute_difference_in_changes_between_members_as_percent_of_their_mean_size": 27.5}, "LC-ωPBE-D3(BJ) against ωB97M-V": {"on_each_member's_sign": {"agree": 2, "disagree": 0}, "on_each_pair's_order": {"agree": 1, "disagree": 0}, "mean_difference": 2.95, "mean_absolute_difference_as_percent_of_the_mean_size": 68.6, "mean_absolute_difference_in_changes_between_members_as_percent_of_their_mean_size": 7.5}, "CCSD(T) against ωB97M-V": {"on_each_member's_sign": {"agree": 2, "disagree": 0}, "on_each_pair's_order": {"agree": 1, "disagree": 0}, "mean_difference": 2.15, "mean_absolute_difference_as_percent_of_the_mean_size": 50.0, "mean_absolute_difference_in_changes_between_members_as_percent_of_their_mean_size": 2.5}}}]}